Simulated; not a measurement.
{"what": "The passage of one Ag atom through monolayer 1H-WS₂ with two neighbouring empty S columns.", "series": ["Metals through monolayer 1H-WS₂ with two neighbouring empty S columns (the metal changes)", "Ag through openings in monolayer 1H-WS₂ (the opening changes)"], "method": "Plane-wave PAW DFT in our DFT code, with a smooth cutoff about 420 eV, Gaussian smearing of 0.01 eV, a dipole correction and a search for lower electronic states at each minimum and top. Structures, and every value that names no other method, are from r²SCAN+rVV10 on Γ alone, at its own lattice constant. The values of HSE06+rVV10, rev-vdW-DF2, RPBE are single points at those structures, and not their own minima or saddles. HSE06's rVV10 has our DFT code's own fitted damping. RPBE has no dispersion. Each value under energies includes the change that r²SCAN+rVV10 gave on a Γ-centred 3×3 k-mesh. The periodic cell is neutral, with one guest, and the sheet free-standing, with no substrate, metal film or field. Energies are static, with no zero-point or thermal terms, and with collinear spin and no spin–orbit coupling.", "search": "The learned potential PET-MAD-S 1.6 proposed the structures: it dropped the atom on up to ten spots of each face (or of one, where they're alike) and put it at 16 random places in the sheet, all within 3.0 Å of the defect's middle, and relaxed 14 ways through, of which 1 had its minima relaxed in DFT. The minima and tops given here were then relaxed in r²SCAN+rVV10, with every atom free and the cell fixed, the tops by a climbing elastic band. The atom was also dropped into the widest channel in r²SCAN+rVV10 itself. The path is the lowest over all those hops, which may be joined through copies by symmetry. Hops that looked far lower than the highest weren't climbed. No path was tried on which the atom stays behind in place of one of the sheet's, so a lower route may exist.", "lab_check": "The barriers are unchecked, as we found no measured one for a metal's passage through a known opening. Against related measurements, mostly on supported sheets or bulk crystals, r²SCAN+rVV10 missed two of our marks. Taking a top under the free atom's energy plus 0.3 eV as passable, it gave 4 of 5 reported outcomes (3 of them inferred with DFT's help), but not the only one that was blocked, Au at bilayer silica. For K on graphene it gave a binding 46% (0.46 eV) stronger, and a height just over 7% lower, than those on graphite, against marks of 25% and 7%. It met our marks on 6 bond lengths in graphene's holes (1.2% off on average; 4 are EXAFS fits of N-doped carbon powders) and on adatoms' sites and magnetism (5 of 6 right, but not Co's site).", "known_errors": "The search can miss a lower path or minimum. A second one, with other random starts and twice the effort, moved 5 of 58 random cases' barriers by over 0.1 eV: one down by 0.4 eV (53%), and four up by 8 to 14%. Another learned potential led DFT to a barrier over 0.1 eV lower in 2 of 27 (by 4 to 5%), and to such a deeper minimum in 1 of 28 (by 7% of its binding). Cells about twice as large moved 10 barriers by 0.05 eV on average (1.5% of their mean, but 45% of the smallest), and their binding energies by up to 7%, though the cases that depend most on the k-mesh weren't among them. In 4 cases VASP, on the same structures, differed by up to 0.02 eV in the barrier (at most 8%) and up to 0.13 eV in the binding energy (29% of that one).", "definitions": "A minimum counts if the guest has pulled none of the sheet's atoms from its place and lies within 3.8 Å of the defect's axis, or else only where no other was found. A landing is the lowest such one that an atom dropped from that side relaxed into, which can lie within the sheet, or at which the proposed paths stopped at over 2.1 Å from the middle on that side, if the way from there has the same top. A barrier is the path's top over that landing, so it leaves out the energy to get away again afterwards. The binding energy is the free atom's and the empty sheet's, less that of the deepest minimum that counts, which needn't lie on the path. A height is over the sheet's middle plane, as that lies about the atom. The solid metal is fcc Ag.", "empty_sheet": {"cell": "W27S50", "unstrained_lattice_constant_A": 3.17, "faces_are_alike": true, "widest_straight_channel_radius_to_the_nuclei_A": 1.65, "cell_moment_muB": {"r²SCAN+rVV10": 0.0, "HSE06+rVV10": 0.0, "rev-vdW-DF2": 0.0, "RPBE": 0.0}, "highest_filled_and_lowest_empty_level_from_the_upper_vacuum_eV": {"r²SCAN+rVV10": [-5.85, -5.03], "HSE06+rVV10": [-6.12, -4.89]}, "about": "This is the lowest form that was found from starts near the plain cut. One whose atoms have hopped to other sites could be lower.", "largest_move_as_the_opening_relaxed_A": 0.28}, "free_atom_moment_muB": {"r²SCAN+rVV10": 1.0, "HSE06+rVV10": 1.0, "rev-vdW-DF2": 1.0, "RPBE": 1.0}, "energies": {"barrier_from_above_eV": {"r²SCAN+rVV10": 3.36, "HSE06+rVV10": 3.47, "rev-vdW-DF2": 3.55, "RPBE": 3.95}, "binding_energy_eV": {"r²SCAN+rVV10": 2.71, "HSE06+rVV10": 2.74, "rev-vdW-DF2": 2.33, "RPBE": 1.56}, "top_over_the_free_atom_eV": {"r²SCAN+rVV10": 0.64, "HSE06+rVV10": 0.72, "rev-vdW-DF2": 1.22, "RPBE": 2.39}, "deepest_minimum_over_the_solid_metal_eV": {"r²SCAN+rVV10": 0.45}, "top_over_the_solid_metal_eV": {"r²SCAN+rVV10": 3.81}, "deepest_minimum_over_an_adatom_on_the_perfect_sheet_eV": {"r²SCAN+rVV10": -2.01, "HSE06+rVV10": -2.18, "rev-vdW-DF2": -1.75, "RPBE": -1.53}, "top_over_an_adatom_on_the_perfect_sheet_eV": {"r²SCAN+rVV10": 1.35, "HSE06+rVV10": 1.29, "rev-vdW-DF2": 1.8, "RPBE": 2.42}}, "agreement": {"barrier_from_above": "The 4 functionals span 0.59 eV (18% of r²SCAN+rVV10's value), and agree on the sign.", "binding_energy": "The 4 functionals span 1.18 eV (44% of r²SCAN+rVV10's value), and agree on the sign.", "top_over_the_free_atom": "The 4 functionals span 1.75 eV (273% of r²SCAN+rVV10's value), and agree on the sign."}, "rates": {"about": "log₁₀ of the passages a second of an atom at the upper landing, by Arrhenius's law with an assumed, and not calculated, attempt frequency of 10¹³ per second. It leaves out getting away on the far side, and the atom's leaving by easier ways.", "at_100_C": {"r²SCAN+rVV10": -32.4, "HSE06+rVV10": -33.9, "rev-vdW-DF2": -34.9, "RPBE": -40.3, "spread_in_decades": 8.0}, "at_400_C": {"r²SCAN+rVV10": -12.2, "HSE06+rVV10": -13.0, "rev-vdW-DF2": -13.6, "RPBE": -16.6, "spread_in_decades": 4.4}}, "landing_from_above": {"height_A": 2.2, "nearest_neighbours_A": {"W": [2.79, 2.81, 2.82]}, "guest_hirshfeld_moment_muB": 0.02, "guest_bader_charge_e": 0.13, "largest_move_of_a_sheet_atom_A": 0.17, "cell_moment_muB": {"r²SCAN+rVV10": 1.0, "HSE06+rVV10": 1.0, "rev-vdW-DF2": 1.0, "RPBE": 1.0}, "highest_filled_and_lowest_empty_level_from_the_upper_vacuum_eV": {"r²SCAN+rVV10": [-5.15, -4.73], "HSE06+rVV10": [-5.45, -4.58]}}, "top_of_the_path": {"height_A": -0.0, "nearest_neighbours_A": {"W": [2.37, 2.54, 2.56], "S": [2.67, 2.67]}, "guest_hirshfeld_moment_muB": 0.11, "guest_bader_charge_e": -0.07, "sheet_bonds_opened": ["S–W from 2.51 to 4.77 Å", "S–W from 2.51 to 4.77 Å"], "sheet_bonds_made": ["S–W from 3.65 to 2.38 Å", "S–W from 3.65 to 2.38 Å"], "largest_move_of_a_sheet_atom_A": 1.73, "cell_moment_muB": {"r²SCAN+rVV10": 1.0, "HSE06+rVV10": 1.0, "rev-vdW-DF2": 1.0, "RPBE": 1.0}, "highest_filled_and_lowest_empty_level_from_the_upper_vacuum_eV": {"r²SCAN+rVV10": [-5.59, -5.0], "HSE06+rVV10": [-5.85, -4.83]}, "energy_of_bending_the_sheet_alone_eV": 2.45}, "path": {"about": "From above to below, in r²SCAN+rVV10, without the finer mesh. Energies count from the landing from above, and the images' include the smearing's entropy.", "steps": [{"minimum_eV": 0.0, "height_A": 2.2, "nearest_neighbours_A": {"W": [2.79, 2.81, 2.82]}}, {"hop": "climbed", "top_eV": 2.03, "images_height_A": [2.2, 2.98, 3.52, 3.45, 3.11, 2.62, 2.19, 1.99, 1.97], "images_eV": [0.0, 1.24, 1.56, 1.44, 1.49, 1.81, 2.03, 1.6, 1.6], "images_cell_moment_muB": [1.0, 1.0, 1.0, 1.0, 1.0, 1.0, 1.0, 1.0, 1.0], "its_dips_relaxed": [{"minimum_eV": 1.41, "height_A": 3.43, "nearest_neighbours_A": {"S": [2.6, 2.62, 2.68]}}]}, {"minimum_eV": 1.6, "height_A": 1.97, "nearest_neighbours_A": {"S": [2.42], "W": [2.7, 2.98, 3.25]}}, {"hop": "climbed", "top_eV": 3.32, "images_height_A": [1.97, 1.47, 0.81, -0.0, -0.83, -1.49, -1.97], "images_eV": [1.6, 1.82, 2.56, 3.32, 2.53, 1.8, 1.6], "images_cell_moment_muB": [1.0, 1.0, 1.0, 1.0, 1.0, 1.0, 1.0]}, {"minimum_eV": 1.6, "height_A": -1.97, "nearest_neighbours_A": {"S": [2.42], "W": [2.7, 2.98, 3.25]}}, {"hop": "a copy of another by symmetry", "top_eV": 2.03, "images_height_A": [-1.97, -1.99, -2.19, -2.62, -3.11, -3.45, -3.52, -2.98, -2.2], "images_eV": [1.6, 1.6, 2.03, 1.81, 1.49, 1.44, 1.56, 1.24, 0.0], "images_cell_moment_muB": [1.0, 1.0, 1.0, 1.0, 1.0, 1.0, 1.0, 1.0, 1.0], "its_dips_relaxed": [{"minimum_eV": 1.41, "height_A": -3.43, "nearest_neighbours_A": {"S": [2.6, 2.62, 2.68]}}]}, {"minimum_eV": 0.0, "height_A": -2.2, "nearest_neighbours_A": {"W": [2.79, 2.81, 2.82]}}], "crosses_this_far_from_the_axis_A": 2.9}, "structures": {"about": "Cartesian positions in Å, from r²SCAN+rVV10, of the guest and of 24 of the sheet's atoms about its way.", "cell": [[14.265, 8.236, 0.0], [-14.265, 8.236, 0.0], [0.0, 0.0, 17.0]], "empty": ["W 3.91 -3.17 0.00", "W 2.15 -0.56 0.00", "S 3.81 -1.35 1.55", "S 3.81 -1.35 -1.55", "W 5.47 -0.45 0.00", "W -0.69 -0.40 0.00", "W -2.21 2.18 0.00", "S -2.34 4.01 1.55", "S -2.34 4.01 -1.55", "W 0.59 2.14 0.00", "S 2.17 1.25 1.56", "S 2.17 1.25 -1.56", "W -0.79 4.97 0.00", "S 0.74 3.97 1.55", "S 0.74 3.97 -1.55", "W 3.87 2.24 0.00", "S 5.49 1.37 1.55", "S 5.49 1.37 -1.55", "W 2.35 4.97 0.00", "S 3.93 4.07 1.55", "S 3.93 4.07 -1.55", "W 0.79 -3.00 0.00", "S -2.14 -1.23 1.59", "S -2.14 -1.23 -1.59"], "landing_from_above": ["Ag -0.77 1.20 2.22", "W 3.90 -3.16 0.00", "W 2.16 -0.51 0.02", "S 3.82 -1.34 1.56", "S 3.81 -1.34 -1.54", "W 5.48 -0.45 0.00", "W -0.66 -0.56 0.03", "W -2.21 2.20 0.02", "S -2.34 4.04 1.56", "S -2.32 4.02 -1.54", "W 0.65 2.20 0.03", "S 2.25 1.29 1.57", "S 2.19 1.27 -1.55", "W -0.78 4.99 0.01", "S 0.77 4.03 1.57", "S 0.75 4.00 -1.55", "W 3.90 2.25 0.00", "S 5.51 1.37 1.55", "S 5.49 1.37 -1.56", "W 2.36 4.99 0.00", "S 3.95 4.09 1.55", "S 3.94 4.08 -1.56", "W 0.74 -3.00 0.00", "S -2.20 -1.33 1.61", "S -2.17 -1.28 -1.58"], "top_of_the_path": ["Ag 2.46 1.54 0.00", "W 3.93 -3.18 0.00", "W 1.99 -0.96 0.00", "S 3.77 -1.30 1.56", "S 3.77 -1.30 -1.56", "W 5.46 -0.34 0.00", "W -0.56 -0.81 0.00", "W -2.39 2.50 0.00", "S -2.39 4.22 1.60", "S -2.39 4.22 -1.60", "W -0.01 2.22 0.00", "S 0.65 0.45 1.62", "S 0.65 0.45 -1.62", "W -0.79 5.04 0.00", "S 0.73 3.92 1.54", "S 0.73 3.92 -1.54", "W 4.56 2.64 0.00", "S 5.73 1.41 1.63", "S 5.73 1.41 -1.63", "W 2.46 4.91 0.00", "S 4.10 4.27 1.64", "S 4.10 4.27 -1.64", "W 0.82 -3.26 0.00", "S -2.24 -1.35 1.59", "S -2.24 -1.35 -1.59"]}, "run_times": ["relaxation with r²SCAN+rVV10 in our DFT code (3 atoms): 5 s on 8 vCPUs (AMD EPYC).", "starting structures, relaxed by the learned potential PET-MAD-S 1.6 (77 atoms): 58 s on 4 vCPUs (AMD EPYC).", "r²SCAN+rVV10 relaxations in our DFT code, with searches for lower electronic states, 24 runs (77 to 78 atoms): 67 to 282 s each on 16 vCPUs (AMD EPYC).", "a search for resting places and paths, by the learned potential PET-MAD-S 1.6 (78 atoms): 2,759 s on 8 vCPUs (AMD EPYC).", "r²SCAN+rVV10 climbing elastic band in our DFT code, with a search for lower electronic states at its top, 4 runs (78 atoms): 764 to 1,177 s each on 16 vCPUs (AMD EPYC, Intel Xeon).", "single points in our DFT code, with searches for lower electronic states, by r²SCAN+rVV10, rev-vdW-DF2, RPBE, 4 runs (1 to 78 atoms): 34 to 842 s each on 16 vCPUs (AMD EPYC, Intel Xeon).", "HSE06+rVV10 single point in our DFT code, started from r²SCAN+rVV10's, with searches for lower electronic states, 4 runs (1 to 78 atoms): 17 to 35 s each on one H200.", "single points in our DFT code, with searches for lower electronic states, by r²SCAN+rVV10 (77 atoms): 108 s on 16 vCPUs (AMD EPYC).", "r²SCAN+rVV10 relaxation of the solid metal in our DFT code (1 atoms): 7 s on 8 vCPUs (AMD EPYC)."]}